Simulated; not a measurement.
{"formula": "Ba5Ca6", "space_group": "Immm", "property": "plasma frequency and Fermi velocity", "method": {"name": "r²SCAN", "program": "The DFT code and BoltzTraP2 26.3.1", "known_error": "In our tests on 28 metals, its plasma frequencies missed the measured ones by 13% in the median and were mostly too high, most of all in the magnets Fe and FeSn, at 1.7 and 2.6 times the measured."}, "notes": ["BoltzTraP2 interpolated the bands from 3306 irreducible k-points. The sums over the Fermi surface are at 300 K, without spin–orbit coupling. The plasma frequency is Drude's, unscreened. All electrons are taken to have one mean free path λ, which isn't calculated. Correlations that make electrons heavier are left out.", "These are the figures of the magnetic order that is given, and can change much with that order."], "caution": "The crystal's structure or ground state is in some doubt; see the notes after the results.", "structure": {"cell": {"a": 6.659, "b": 10.012, "c": 18.098}, "sites": [["Ba", "2a", 0, 0, 0], ["Ba", "4i", 0, 0, 0.2885], ["Ba", "4j", 0.5, 0, 0.1508], ["Ca", "4h", 0, 0.1862, 0.5], ["Ca", "8l", 0, 0.3158, 0.12]], "relaxed_in": "r²SCAN", "starting_structure": "a calculated one from the Alexandria database"}, "values": {"plasma_frequency_eV": 1.3, "rms_fermi_velocity_1e5_m_per_s": 2.16, "resistivity_times_mean_free_path_1e-16_ohm_m2": 68.4, "lowest_plasma_frequency_eV": 1.11, "highest_plasma_frequency_eV": 1.44, "resistivity_times_mean_free_path_along_best_axis_1e-16_ohm_m2": 56.8, "resistivity_times_mean_free_path_along_worst_axis_1e-16_ohm_m2": 91.1}, "ground_state": {"method": "r²SCAN", "program": "dft", "energy_above_hull_meV_per_atom": 84, "magnetic_order": "ferrimagnetic"}, "notes_on_the_results": {"notes": ["The plasma frequency is 1.44 eV along c, 1.32 along a and 1.11 along b, with a root mean square of 1.30.", "The resistivity times λ is 56.8 × 10⁻¹⁶ Ω m² along c, 65.4 along a and 91.1 along b, with a harmonic mean of 68.4.", "The mean plasma frequency is 0.84 eV for the majority spin and 0.99 eV for the minority spin, which add in squares. In these sums the two spins have 0.35 and 0.40 states per eV and atom, with root-mean-square velocities of 2.05 and 2.26 × 10⁵ m/s. With one relaxation time, the current's spin polarisation is 17%, in favour of the minority spin.", "The remaining notes are on the crystal's structure and ground state.", "DFT often gives a metal weak moments that the real one lacks, so this one's may not be real."]}, "run_times": {"this_property": ["r²SCAN single point with band energies, 15 runs (11 atoms, 160 k-points, spin-polarised): from 41 s (bands at 77 k-points) to 4.3 min (bands at 826 k-points) on 16 vCPUs, summing to 27 min.", "BoltzTraP2, band interpolation and Boltzmann transport, 5 runs (11 atoms): from 3 s (23 bands, 30 irreducible k-points) to 14 s (24 bands, 1,151 irreducible k-points) on 4 vCPUs (AMD EPYC), summing to 32 s.", "BoltzTraP2, band interpolation and Boltzmann transport (11 atoms, 24 bands, 3,306 irreducible k-points): 51 s on 32 vCPUs (AMD EPYC).", "Together these used 7.6 vCPU-hours."]}}